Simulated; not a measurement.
{"material": "amorphous As₃₀Se₇₀", "nominal_atomic_percent": {"As": 30.0, "Se": 70.0}, "how_its_cells_were_made": "A learned potential (a NEP) cooled 6 melts of about 100 atoms (starting temperature 1200 K) at 0.7 K/ps, under 0.3 GPa, and another, PET-MAD, annealed them. VASP, in r²SCAN+rVV10 without spin, then relaxed each glass's atoms and volume at 0 K. The melts were cooled under a load, which was chosen to bring six trial glasses near their measured densities. So fast a quench leaves more disorder than a real glass has, and the composition may really crystallise or unmix.", "cell": "Number 3 of 6. One cell's values scatter about the glass's.", "atoms_in_the_cell": {"As": 30, "Se": 70}, "structure": {"method": "A learned potential's quench, last relaxed in r²SCAN+rVV10 by our DFT code.", "cubic_cell_side_angstrom": 14.258, "positions_angstrom": {"As": [[10.2, 1.19, 11.52], [9.57, 9.67, 6.64], [3.52, 9.55, 8.83], [5.44, 6.69, 0.35], [6.38, 8.9, 11.93], [9.38, 10.3, 13.42], [13.42, 13.85, 1.4], [12.4, 4.6, 7.95], [0.96, 8.43, 2.5], [6.71, 12.63, 0.51], [3.49, 11.13, 13.73], [5.96, 2.7, 7.77], [3.09, 4.3, 12.91], [5.81, 0.92, 4.42], [4.88, 12.8, 7.88], [8.91, 0.4, 6.42], [7.6, 3.22, 2.21], [4.34, 1.35, 0.8], [0.68, 5.42, 5.47], [12.85, 12.4, 9.47], [8.6, 12.43, 8.91], [10.46, 4.65, 10.96], [12.61, 2.55, 3.25], [13.55, 6.6, 14.12], [3.93, 4.43, 3.04], [3.93, 6.59, 10.48], [3.21, 2.14, 10.21], [1.34, 13.86, 7.18], [2.02, 11.59, 3.29], [13.15, 9.07, 9.02]], "Se": [[1.5, 3.36, 0.23], [10.06, 4.15, 5.34], [6.72, 0.77, 0.73], [0.81, 8.44, 0.07], [14.13, 10.52, 3.16], [10.36, 12.05, 11.96], [12.83, 1.85, 0.93], [12.23, 3.35, 10.02], [9.06, 8.94, 2.95], [3.02, 5.3, 5.41], [13.66, 12.44, 7.2], [1.74, 4.83, 2.06], [6.19, 6.54, 11.43], [14.09, 14.1, 3.77], [0.25, 7.77, 6.14], [9.91, 10.41, 8.9], [9.48, 14.23, 2.93], [4.11, 12.84, 12.13], [2.36, 11.17, 5.67], [12.44, 4.85, 2.51], [4.61, 2.59, 12.14], [3.09, 9.55, 2.43], [6.43, 0.87, 9.39], [0.88, 7.88, 8.4], [11.42, 5.81, 4.47], [4.49, 12.34, 1.34], [1.14, 14.13, 0.07], [4.97, 3.68, 0.75], [6.81, 9.39, 3.43], [5.62, 10.83, 9.07], [0.51, 4.33, 7.63], [14.15, 10.64, 10.53], [4.44, 7.39, 8.26], [5.99, 9.04, 0.08], [11.57, 10.14, 5.36], [9.79, 2.14, 2.08], [1.48, 3.46, 11.16], [7.76, 5.86, 0.06], [4.61, 11.87, 5.62], [8.15, 6.71, 7.81], [4.45, 1.47, 6.37], [9.91, 13.95, 13.34], [3.11, 8.81, 11.11], [1.19, 11.8, 13.83], [13.65, 6.33, 11.71], [0.68, 2.04, 3.79], [10.21, 3.18, 12.87], [2.67, 12.77, 8.86], [7.85, 12.45, 6.59], [0.27, 1.27, 8.65], [11.44, 7.56, 0.49], [10.72, 14.13, 4.92], [12.02, 7.54, 10.56], [6.85, 3.12, 4.49], [6.28, 8.74, 5.63], [8.52, 5.45, 2.22], [7.78, 2.09, 11.01], [10.21, 14.23, 8.4], [10.31, 7.42, 7.18], [14.14, 14.17, 10.52], [3.77, 1.15, 3.18], [10.29, 10.87, 3.53], [6.39, 12.36, 12.36], [8.49, 3.9, 9.61], [5.0, 6.64, 2.7], [11.64, 2.82, 6.51], [8.81, 8.58, 11.87], [7.01, 6.47, 5.77], [4.13, 3.89, 8.75], [11.67, 9.75, 13.86]]}}, "density": {"method": "The volume that VASP's r²SCAN+rVV10 gave after the learned potential's quench.", "known_error": "It was about 4% under the measured density in 32 chalcogenide glasses and films.", "g_per_cm3": 4.45}, "thermal_conductivity": {"method": "Calculated by the harmonic theory of Allen and Feldman, in r²SCAN+rVV10 without spin, by our plane-wave PAW DFT code. That relaxed the cell's atoms again at its volume, to 0.003 eV/Å, and found its force constants by perturbation theory, at 300 eV and Γ. They were interpolated to 4×4×4 wavevectors, with the long-ranged forces of the Born charges. A mode's diffusivity sums its couplings to the others by the heat flux, and we gave that sum's delta function a Gaussian's standard deviation of 0.37 meV, which is four spacings of the lower half of the modes. The modes have Bose–Einstein statistics, and the structure is frozen at every temperature. Anharmonicity, the long free paths of sound waves, any electrons' heat and a film's interfaces are left out.", "known_error": "It usually reads low, and it failed its check on changes. For about 35 chalcogenide glasses and films at room temperature, it gave a median of about 0.75 of the measured value, and 0.6 to 1.15 for eight in ten. Most bulk selenides read about 0.7, as did Ge₂Sb₂Te₅, the best-measured film, while one laboratory's films and two Te-rich glasses mostly read high. It followed the changes among bulk Ge–Ga–Se glasses, but among like tellurides it did worse than assuming none. Other temperatures are unchecked, and many such glasses soften or crystallise below 600 K.", "at_300_k_w_per_m_k": 0.148, "along_x_y_and_z_at_300_k_w_per_m_k": [0.145, 0.154, 0.145], "by_temperature_w_per_m_k": {"100 K": 0.133, "150 K": 0.141, "200 K": 0.145, "250 K": 0.147, "300 K": 0.148, "400 K": 0.149, "500 K": 0.15, "600 K": 0.15}}, "dielectric_response": {"method": "Perturbation theory in r²SCAN+rVV10 by our DFT code, on one shifted k-point, with the ions' part from the harmonic modes at Γ. One soft mode can dominate that part in a cell.", "known_error": "These weren't checked against measurements, and defect levels in a quenched cell's gap can inflate them. In 99 chalcogenide cells the electronic constant was a median 6% above that of a method in VASP, and the static one 9%. In this cell, the program warned that the k-points may be too few for this response.", "electronic_dielectric_constant": 8.69, "static_dielectric_constant": 13.7, "mean_born_charges_e": {"As": 1.93, "Se": -0.83}}, "run_times": ["r²SCAN+rVV10 relaxation, perturbation theory with a field and Allen–Feldman sums in our DFT code (100 atoms): 1,245 s on 16 vCPUs (AMD EPYC)."]}